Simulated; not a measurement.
{"formula": "K2TlAs", "space_group": "P2_1/m", "property": "band gap", "method": {"name": "HSE06, without phonons or spin–orbit coupling, but for the values that name the coupling", "program": "dft", "known_error": "In our tests on 27 semiconductors to which it gave under 1 eV, HSE06 missed the measured gap by 0.2 eV on average."}, "notes": ["HSE06's band edges were sought on its k-mesh, at points where the ground state's bands lie at or near their edges, and where its own levels pointed to a narrower gap. So a place that symmetry doesn't fix is usually taken from those bands, and is only rough.", "The change that spin–orbit coupling makes to the gap is from HSE06 made self-consistent with it.", "Coordinates of k are in the reciprocal axes of the conventional cell."], "values": {"band_gap_eV": 0.9, "gap_type": "indirect", "valence_top_at": "near k = (0.37, 0.05, 0.08)", "conduction_bottom_at": "near k = (0.33, 0, −0.08)", "least_direct_gap_eV": 0.94, "least_direct_gap_at": "near k = (0.33, 0, −0.08)", "band_gap_with_spin_orbit_eV": 0.91, "gap_type_with_spin_orbit": "indirect, but nearly direct", "least_direct_gap_with_spin_orbit_eV": 0.94}, "structure": {"cell": {"a": 6.92, "b": 4.406, "c": 9.639, "beta": 109.54}, "sites": [["K", "2e", 0.1989, 0.25, 0.4179], ["K", "2e", 0.7465, 0.25, 0.9337], ["Tl", "2e", 0.6387, 0.25, 0.2758], ["As", "2e", 0.1499, 0.25, 0.7848]], "relaxed_in": "r²SCAN+rVV10", "starting_structure": "a calculated one from the Alexandria database"}, "ground_state": {"method": "r²SCAN+rVV10", "program": "dft", "energy_above_hull_meV_per_atom": 0, "band_gap_eV": 0.68, "band_gap_with_spin_orbit_eV": 0.69, "magnetic_order": "none"}, "notes_on_the_results": {"notes": ["At their nearest, the two edges' k-points lie 0.15 Å⁻¹ apart."]}, "run_times": {"this_property": ["HSE06 single point with band energies, 2 runs (8 atoms): 7 s (12 k-points, bands at 3 k-points) and 16 s (48 k-points, bands at 6 k-points) on 16 vCPUs (AMD EPYC).", "HSE06+SOC single point with band energies (8 atoms, 12 k-points, bands at 3 k-points): 49 s on 16 vCPUs (AMD EPYC).", "Together these used 19 vCPU-minutes."]}}